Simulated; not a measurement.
{"material": "amorphous Fe₈₁B₁₂Ni₇", "nominal_atomic_percent": {"B": 12.0, "Fe": 81.0, "Ni": 7.0}, "how_its_cells_were_made": "The learned potential PET-OMat-S 1.0 cooled 4 melts of about 100 atoms (starting temperature 2600 K) at 71 to 72 K/ps, with its pressure corrected to DFT's, to 45% of their starting temperature, and then to 300 K in a few ps. VASP, in r²SCAN at one k-point, with collinear spin from a ferromagnetic start, then relaxed each glass's atoms and volume at 0 K. So fast a quench leaves more disorder than a real glass has, and the composition may really crystallise or unmix.", "cell": "Number 4 of 4. One cell's values scatter about the glass's.", "atoms_in_the_cell": {"B": 12, "Fe": 81, "Ni": 7}, "structure": {"method": "A learned potential's quench, relaxed in r²SCAN by VASP.", "cubic_cell_side_angstrom": 10.36, "positions_angstrom": {"B": [[2.37, 2.4, 2.4], [6.04, 6.31, 5.52], [6.48, 1.47, 7.35], [4.83, 1.23, 6.79], [3.98, 8.27, 8.55], [1.82, 0.12, 7.84], [2.81, 5.29, 1.0], [5.06, 0.86, 0.92], [6.77, 4.01, 1.06], [9.05, 8.07, 3.25], [8.18, 9.08, 9.67], [9.81, 7.6, 4.8]], "Fe": [[3.31, 1.64, 9.15], [5.57, 5.99, 3.51], [0.97, 1.19, 9.66], [3.03, 4.19, 6.82], [0.5, 1.26, 6.79], [4.99, 5.34, 1.07], [0.42, 1.82, 1.97], [2.3, 0.35, 3.19], [2.38, 3.18, 0.46], [9.42, 5.64, 0.43], [0.75, 3.5, 6.25], [6.56, 4.38, 5.28], [0.37, 7.38, 9.34], [5.66, 8.3, 4.62], [3.27, 8.5, 3.92], [2.2, 2.37, 4.47], [7.78, 0.49, 8.61], [1.78, 8.32, 7.55], [0.67, 8.76, 3.42], [6.33, 2.03, 5.37], [9.8, 7.22, 7.02], [8.39, 9.34, 4.76], [9.06, 0.83, 0.28], [6.13, 10.01, 6.34], [4.26, 0.42, 4.89], [5.8, 7.55, 7.03], [4.4, 1.89, 2.83], [8.82, 3.25, 5.9], [10.03, 9.71, 8.56], [7.84, 6.87, 4.7], [5.65, 1.09, 9.29], [7.3, 3.35, 7.66], [6.84, 5.0, 9.54], [7.11, 8.28, 2.71], [8.24, 2.03, 3.74], [3.13, 7.09, 10.3], [10.3, 3.49, 3.9], [8.42, 0.89, 6.3], [4.75, 9.9, 2.47], [5.24, 6.75, 9.26], [10.24, 3.31, 10.33], [1.48, 3.28, 8.46], [9.8, 5.47, 5.47], [6.9, 7.48, 0.33], [1.11, 7.03, 1.28], [3.78, 8.38, 6.21], [3.28, 6.45, 7.79], [6.21, 8.98, 8.83], [8.03, 8.8, 7.24], [2.21, 9.38, 9.6], [1.4, 5.29, 9.78], [7.45, 5.86, 1.98], [7.7, 2.77, 9.99], [4.49, 9.38, 10.34], [2.85, 1.8, 6.75], [3.55, 4.15, 2.75], [8.88, 10.24, 2.55], [9.55, 4.79, 8.26], [2.91, 0.83, 0.99], [9.42, 2.23, 8.3], [5.31, 5.14, 7.25], [2.09, 10.05, 5.53], [3.97, 6.11, 5.27], [4.92, 7.64, 1.78], [3.83, 4.59, 9.34], [0.63, 9.79, 1.04], [4.36, 3.42, 4.97], [8.75, 3.56, 1.79], [8.32, 7.06, 8.93], [5.05, 2.97, 0.39], [1.52, 7.28, 5.26], [10.33, 9.33, 6.08], [6.85, 9.87, 0.83], [6.6, 0.23, 3.76], [1.06, 4.47, 1.98], [6.84, 1.71, 1.68], [2.86, 6.41, 2.86], [9.15, 8.18, 1.06], [10.05, 6.21, 3.04], [10.34, 0.93, 4.44], [7.63, 5.8, 7.0]], "Ni": [[8.25, 4.62, 3.81], [1.86, 4.94, 4.61], [2.69, 8.8, 1.68], [6.11, 3.66, 2.92], [3.86, 10.1, 7.75], [4.94, 2.92, 7.78], [1.19, 5.69, 7.21]]}}, "density": {"method": "The volume that VASP's r²SCAN gave after the learned potential's quench.", "known_error": "Against 31 measured amorphous metals it was 3% high on average, and its root-mean-square error in a change was 9%.", "g_per_cm3": 7.56}}